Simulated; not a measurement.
{"formula": "SrAl2SiO3N2", "space_group": "P2_12_12_1", "property": "lattice thermal conductivity", "of": {"temperature_K": 600}, "method": {"name": "the phonons' Boltzmann equation with three-phonon, four-phonon and isotope scattering, and wave-like tunnelling between branches, on forces from r²SCAN", "program": "The DFT code, phono3py 4.13 and FourPhonon 1.3, with our own scripts for the force constants", "known_error": "In our test of r²SCAN near 300 K on 44 crystals that are bonded in three dimensions, it lay typically 13% above single crystals' measured values and 50% above polycrystals', and one in ten was off by a factor of 2."}, "notes": ["The crystal is taken as perfectly ordered, and any mixing of its elements on one kind of site, as in a solid solution, would usually lower the conductivity, and greatly if their masses differ widely.", "The conductivity is a mean over directions, for the perfect lattice as it is at 0 K, whether or not that survives to this temperature.", "The force constants were fitted to the forces in 70 randomly displaced supercells, with Born charges found by perturbation theory with r²SCAN.", "The strongest bonds set the cubic forces' share, which says little of a loosely held atom.", "The carriers' medians are weighted by the heat that each mode carries, and that of the free path needn't be the product of the other two. These medians follow whichever modes still carry the heat, so more scattering can raise them.", "Branches are counted from the lowest at each wavevector.", "The phonons' mesh has 135 wavevectors, and a listed mode's share of the heat is that of all its equivalent wavevectors together. The modes nearest Γ also stand for the longer waves that the mesh misses, so their shares, and those of the lowest frequencies, depend on the mesh. The four-phonon rates are sampled at random, so the lifetime and share of a mode that is scattered mostly that way can be far off.", "Tunnelling between branches is in the conductivity, and is left out of the shares of the heat and of the medians.", "The grains' walls are taken to scatter every phonon. The values by axis within one grain have the bulk crystal's tunnelling.", "Wavevectors q are in the reciprocal axes of the conventional cell.", "The remaining notes are on the crystal's structure and ground state.", "The gap in r²SCAN is typically 20 to 30% too narrow, by our tests."], "values": {"conductivity_W_per_m_K": 2.0, "conductivity_by_axis_W_per_m_K": {"a": 2.1, "b": 2.3, "c": 1.8}, "isotopically_pure_conductivity_W_per_m_K": 2.1, "conductivity_in_100_nm_grains_W_per_m_K": 1.9, "conductivity_by_axis_within_one_100_nm_grain_W_per_m_K": {"a": 2.0, "b": 2.1, "c": 1.7}, "frequency_below_which_heat_is_carried_in_100_nm_grains_cm-1": {"50%": 146, "90%": 584}, "percent_of_heat_by_the_lowest_three_branches_in_100_nm_grains": 41, "lattice_thermal_diffusivity_mm2_per_s": 0.71, "isochoric_heat_capacity_MJ_per_m3_K": 2.89, "heat_carriers": {"median_free_path_nm": 1.5, "median_speed_km_per_s": 2.4, "median_lifetime_ps": 0.91, "percent_of_heat_capacity_that_carries_half_the_heat": 2.7}, "frequency_below_which_heat_is_carried_cm-1": {"50%": 113, "90%": 579}, "percent_of_heat_by_frequency_cm-1": {"0 to 100": 48, "100 to 200": 10, "200 to 300": 8, "300 to 400": 10, "400 to 500": 8, "500 to 600": 8, "600 to 700": 4, "over 700": 4}, "percent_of_heat_by_branch": {"1": 17, "2": 18, "3": 11, "4": 1, "5": 1, "6": 0, "7 to 108": 52}, "modes_that_carry_the_most_heat": [{"branch": 3, "at": "q = (0, 1/5, 0)", "equivalent_wavevectors": 2, "frequency_cm-1": 65, "speed_km_per_s": 6.5, "lifetime_ps": 4.3, "percent_of_heat": 4.2}, {"branch": 2, "at": "q = (0, 0, 1/3)", "equivalent_wavevectors": 2, "frequency_cm-1": 41, "speed_km_per_s": 3.9, "lifetime_ps": 8.4, "percent_of_heat": 3.9}, {"branch": 3, "at": "q = (1/9, 0, 0)", "equivalent_wavevectors": 2, "frequency_cm-1": 57, "speed_km_per_s": 6.9, "lifetime_ps": 3.6, "percent_of_heat": 3.5}, {"branch": 2, "at": "q = (0, 1/5, 0)", "equivalent_wavevectors": 2, "frequency_cm-1": 39, "speed_km_per_s": 4.6, "lifetime_ps": 5.8, "percent_of_heat": 2.9}, {"branch": 2, "at": "q = (1/9, 1/5, 0)", "equivalent_wavevectors": 4, "frequency_cm-1": 47, "speed_km_per_s": 3.6, "lifetime_ps": 5.7, "percent_of_heat": 2.9}, {"branch": 1, "at": "q = (1/9, 0, 0)", "equivalent_wavevectors": 2, "frequency_cm-1": 30, "speed_km_per_s": 3.8, "lifetime_ps": 9.1, "percent_of_heat": 2.6}, {"branch": 1, "at": "q = (1/9, 1/5, 0)", "equivalent_wavevectors": 4, "frequency_cm-1": 44, "speed_km_per_s": 3.4, "lifetime_ps": 5.7, "percent_of_heat": 2.5}, {"branch": 1, "at": "q = (0, 1/5, 1/3)", "equivalent_wavevectors": 4, "frequency_cm-1": 48, "speed_km_per_s": 3.1, "lifetime_ps": 4.5, "percent_of_heat": 2.0}], "heat_capacity_weighted_anharmonic_linewidth_percent_of_frequency": 3.8, "cubic_forces_at_classical_thermal_displacements_percent_of_harmonic": 19, "four_phonon_percent_of_heat_carrying_phonons_scattering": 20, "tunnelling_percent_of_conductivity": 50}, "structure": {"cell": {"a": 4.934, "b": 8.066, "c": 11.311}, "sites": [["Sr", "4a", 0.0155, 0.0429, 0.164], ["Al", "4a", 0.0032, 0.1632, 0.8382], ["Al", "4a", 0.0143, 0.4715, 0.0427], ["Si", "4a", 0.0031, 0.2979, 0.5747], ["O", "4a", 0.0452, 0.3466, 0.9169], ["O", "4a", 0.1276, 0.2084, 0.6955], ["O", "4a", 0.1517, 0.3689, 0.1679], ["N", "4a", 0.169, 0.9804, 0.9044], ["N", "4a", 0.21, 0.6565, 0.9922]], "relaxed_in": "r²SCAN", "starting_structure": "a calculated one from the Materials Project"}, "ground_state": {"method": "r²SCAN", "program": "dft", "energy_above_hull_meV_per_atom": 3, "magnetic_order": "none"}, "notes_on_the_results": {"notes": ["The conductivity would be 14% higher without four-phonon scattering, and unchanged in the relaxation-time approximation.", "Our own correction for the longest sound waves, which phono3py's mesh samples poorly, gives 7% of the conductivity.", "Tunnelling isn't calculated again for the mean values without four-phonon scattering, with one isotope of each element and in grains, but is held at 1.0 W/(m K).", "By the fitted force constants, the lowest optical mode at Γ is 78 cm⁻¹, with 66% of its kinetic energy on Sr, 13% on N and 10% on Al; and the lowest mode of the waves that double the cell, at q = (0, 0, 1/2), is 54 cm⁻¹, moving the atoms mostly along a, with 47% of its kinetic energy on Sr, 17% on O, 16% on Al and 11% on N.", "A separate calculation of its harmonic spectrum, by frozen waves, found no imaginary mode at its own wavevectors."]}, "run_times": {"this_property": ["Drawing of randomly displaced supercells: 4 s on 4 vCPUs (AMD EPYC).", "r²SCAN single point, 74 runs: from 8 s (108 atoms, 2 k-points) to 84 s (180 atoms, 6 k-points) on 16 vCPUs (AMD EPYC), summing to 26 min.", "r²SCAN DFPT permittivity and Born charges with their ground state (36 atoms, 24 k-points, further k-points of its own for the field's response): 30 s on 16 vCPUs (AMD EPYC).", "phono3py and FourPhonon, phonon Boltzmann transport with three-phonon scattering and randomly sampled four-phonon processes, after a fit of force constants to given forces (36 atoms, 135 three-phonon q-points): 11 min on 16 vCPUs (AMD EPYC).", "Together these used 10 vCPU-hours."]}}